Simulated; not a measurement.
{"material": "amorphous SiO₂ on AlGaAs₂", "family": "amorphous insulators on silicon, germanium and other cubic channels", "design": {"channel": "AlGaAs2", "host": "Si", "guest": null, "share": 0.5, "nitrogen": 0}, "what": "one periodic stack of amorphous SiO₂ and AlGaAs₂(001), with two interfaces", "formula": "Al24Ga24As40O110Si49", "method": "A stack is periodic, with two abrupt interfaces on AlGaAs₂(001), and has no native oxide, interlayer, hydrogen or fixed charge. Both of the channel's faces end in Al and Ga. The insulator has just enough extra anions to take the electrons of the faces' cut bonds. The channel is an unstrained, ordered cell of eight atoms, and not a random alloy. The insulator was melted and quenched between the faces by the learned potential PET-MAD, with every mass set to 25 u, under restraints that keep the channel whole, its back bonds free of anions, the anions apart and the film unpolarised. Then r²SCAN relaxed it for up to about eight steps at one k-point, with the channel's inner planes held, and lined up the two sides by the potentials at their atoms. The insulator's edges are medians over 6 cells of the glass alone, which PET-MAD quenched and r²SCAN relaxed. They are from PBE0 with 1/ε∞ of exact exchange, in one snapshot of PET-MAD's zero-point and 300 K vibrations. The channel's edges are HSE06's at r²SCAN's lattice, with the valence edge raised as spin–orbit coupling raises r²SCAN's. The code is our DFT code, but for the channel's lattice and spin–orbit shift and the glass's ε∞, which are VASP's.", "check_against_measurements": {"summary": "This method failed its check, against internal photoemission from one group on 12 channels and photoemission from seven groups on silicon. Between channels, a change in the insulator's conduction edge over the channel's valence edge was 0.68 eV off (root mean square), where 0.5 was allowed and predicting no change gives 0.70. A change of insulator was 0.69 eV off for electrons, against 0.64, and 0.87 for holes, against 0.92. Without silica, both were about twice as far off as predicting no change. Against internal photoemission, the conduction edges of insulators other than silica lay 0.5 eV too low on silicon, on average, and 0.5 eV too high on germanium. Barriers for holes were 0.7 eV too high on average, and Al₂O₃'s and HfO₂'s on silicon 0.9 to 2.3 eV too high. Nine of the alloy channels weren't compared, SiGe among them. The channel's gap, which the barrier for electrons subtracts, is unchecked, as are the density, the permittivity and the bonds.", "properties": {}}, "caveats": ["The potential feels no long-range field, and it sets where the ions near the interface end up, and so the interface's dipole. Melting eight pairs again in r²SCAN moved their mean barriers by up to 0.7 eV, and the standard errors leave that out.", "A stack has a gap if r²SCAN gives it over 0.3 eV at its one k-point. The others are averaged in, and the mean is unsound if they are the majority.", "By our own rule, a cell is partly crystallised if its cations' strongest Bragg peak is over half a perfect crystal's. Glassy ones have 0.15 to 0.4 of it, and some lie between.", "The hybrid's gaps of these glasses can miss those of real films by about 2 eV either way. Silica's is 9.9 eV against a measured 8.9 (Afanas'ev and Stesmans, 2000)."], "this_stack": {"electron_barrier_ev": 2.678, "hole_barrier_ev": 5.416, "r2scan_gap_at_one_k_point_ev": 0.994}, "mean_of_all_stacks": {"electron_barrier_ev": 2.857, "hole_barrier_ev": 5.237, "percent_with_a_gap": 90.0}, "partly_crystallised": false, "strongest_bragg_peak_of_the_cations": 0.302, "mean_atom_of_the_channel_faces": {"bonds_to_insulator_anions": 1.688, "bonds_to_insulator_cations": 0.0, "bonds_along_the_face": 0.0, "share_with_under_four_bonds": 0.375}, "largest_force_left_ev_angstrom": 0.231, "quench_ps": 13.8, "structure_from_learned_potential": {"lattice_angstrom": [[11.347, 0.0, 0.0], [0.0, 11.347, 0.0], [0.0, 0.0, 33.184]], "sites_fractional": [["Al", 0.0313, 0.0424, 0.4388], ["Ga", 0.2328, 0.2219, 0.4113], ["Al", 0.0516, 0.5155, 0.4339], ["Ga", 0.2259, 0.7365, 0.4204], ["Al", 0.5039, 0.0763, 0.472], ["Ga", 0.7662, 0.2628, 0.4208], ["Al", 0.4986, 0.5218, 0.417], ["Ga", 0.7148, 0.7167, 0.4088], ["As", 0.1259, 0.3819, 0.3813], ["As", 0.3971, 0.1097, 0.3889], ["As", 0.1114, 0.8884, 0.3875], ["As", 0.3702, 0.6361, 0.3767], ["As", 0.6265, 0.378, 0.3817], ["As", 0.8814, 0.1173, 0.387], ["As", 0.6091, 0.8879, 0.3901], ["As", 0.8874, 0.6132, 0.387], ["Al", 0.9976, 0.2492, 0.342], ["Ga", 0.2537, 0.999, 0.3451], ["Al", 0.9992, 0.7545, 0.3437], ["Ga", 0.2522, 0.5001, 0.3391], ["Al", 0.4975, 0.2448, 0.3427], ["Ga", 0.7468, 0.9938, 0.344], ["Al", 0.5052, 0.7602, 0.3411], ["Ga", 0.7561, 0.5011, 0.3408], ["As", 0.1246, 0.125, 0.2992], ["As", 0.3754, 0.375, 0.2992], ["As", 0.1246, 0.625, 0.2992], ["As", 0.3754, 0.875, 0.2992], ["As", 0.6246, 0.125, 0.2992], ["As", 0.8754, 0.375, 0.2992], ["As", 0.6246, 0.625, 0.2992], ["As", 0.8754, 0.875, 0.2992], ["Al", 0.0, 0.0, 0.2565], ["Ga", 0.25, 0.25, 0.2565], ["Al", 0.0, 0.5, 0.2565], ["Ga", 0.25, 0.75, 0.2565], ["Al", 0.5, 0.0, 0.2565], ["Ga", 0.75, 0.25, 0.2565], ["Al", 0.5, 0.5, 0.2565], ["Ga", 0.75, 0.75, 0.2565], ["As", 0.1246, 0.375, 0.2137], ["As", 0.3754, 0.125, 0.2137], ["As", 0.1246, 0.875, 0.2137], ["As", 0.3754, 0.625, 0.2137], ["As", 0.6246, 0.375, 0.2137], ["As", 0.8754, 0.125, 0.2137], ["As", 0.6246, 0.875, 0.2137], ["As", 0.8754, 0.625, 0.2137], ["Al", 0.0, 0.25, 0.171], ["Ga", 0.25, 0.0, 0.171], ["Al", 0.0, 0.75, 0.171], ["Ga", 0.25, 0.5, 0.171], ["Al", 0.5, 0.25, 0.171], ["Ga", 0.75, 0.0, 0.171], ["Al", 0.5, 0.75, 0.171], ["Ga", 0.75, 0.5, 0.171], ["As", 0.1246, 0.125, 0.1282], ["As", 0.3754, 0.375, 0.1282], ["As", 0.1246, 0.625, 0.1282], ["As", 0.3754, 0.875, 0.1282], ["As", 0.6246, 0.125, 0.1282], ["As", 0.8754, 0.375, 0.1282], ["As", 0.6246, 0.625, 0.1282], ["As", 0.8754, 0.875, 0.1282], ["Al", 0.0035, 0.9951, 0.0853], ["Ga", 0.2531, 0.2471, 0.0845], ["Al", 0.003, 0.4948, 0.0867], ["Ga", 0.2529, 0.7456, 0.0871], ["Al", 0.4989, 0.0045, 0.085], ["Ga", 0.7496, 0.2532, 0.0839], ["Al", 0.4982, 0.5014, 0.0819], ["Ga", 0.7473, 0.7513, 0.0859], ["As", 0.1122, 0.3558, 0.0448], ["As", 0.3795, 0.1312, 0.0404], ["As", 0.1306, 0.8666, 0.0447], ["As", 0.3614, 0.6236, 0.0398], ["As", 0.6276, 0.3797, 0.0395], ["As", 0.8753, 0.1186, 0.047], ["As", 0.618, 0.8713, 0.044], ["As", 0.8789, 0.6262, 0.0484], ["Al", 0.9821, 0.2338, 0.9962], ["Ga", 0.3097, 0.9442, 0.0119], ["Al", 0.0196, 0.7203, 0.0033], ["Ga", 0.2053, 0.5004, 0.0032], ["Al", 0.526, 0.2362, 0.9935], ["Ga", 0.7259, 0.0235, 0.006], ["Al", 0.4666, 0.781, 0.0005], ["Ga", 0.7975, 0.4712, 0.0036], ["O", 0.7353, 0.8468, 0.6877], ["O", 0.2642, 0.9307, 0.8442], ["O", 0.2448, 0.9217, 0.7644], ["Si", 0.5962, 0.7648, 0.5357], ["O", 0.3848, 0.3577, 0.5187], ["Si", 0.8832, 0.4039, 0.5865], ["O", 0.6859, 0.9475, 0.7581], ["O", 0.1387, 0.1451, 0.4445], ["O", 0.5176, 0.741, 0.9541], ["Si", 0.6687, 0.5406, 0.7772], ["Si", 0.6134, 0.3717, 0.6088], ["O", 0.8561, 0.4977, 0.673], ["O", 0.4622, 0.3146, 0.9553], ["Si", 0.0693, 0.7456, 0.6982], ["O", 0.5817, 0.0507, 0.5673], ["Si", 0.6574, 0.9504, 0.7104], ["O", 0.1738, 0.742, 0.8069], ["O", 0.6003, 0.2303, 0.6143], ["O", 0.3158, 0.8092, 0.5343], ["O", 0.328, 0.803, 0.4542], ["O", 0.0045, 0.4263, 0.4718], ["O", 0.6181, 0.1224, 0.9865], ["O", 0.369, 0.4988, 0.6883], ["O", 0.684, 0.4168, 0.8014], ["O", 0.2869, 0.6922, 0.6016], ["O", 0.0132, 0.1486, 0.8101], ["O", 0.0954, 0.8844, 0.7017], ["O", 0.5433, 0.4581, 0.8608], ["O", 0.9559, 0.2985, 0.6075], ["Si", 0.157, 0.1387, 0.9258], ["Si", 0.0654, 0.6677, 0.7896], ["O", 0.3207, 0.6291, 0.7513], ["O", 0.9806, 0.6603, 0.9084], ["Si", 0.4054, 0.4468, 0.5556], ["O", 0.5055, 0.3384, 0.7181], ["Si", 0.1064, 0.22, 0.8377], ["Si", 0.0169, 0.9413, 0.6067], ["O", 0.5887, 0.4338, 0.4923], ["O", 0.236, 0.2283, 0.8169], ["O", 0.3974, 0.7794, 0.8025], ["O", 0.1486, 0.4945, 0.7152], ["O", 0.4681, 0.0455, 0.6388], ["Si", 0.7388, 0.1804, 0.7241], ["O", 0.1754, 0.2386, 0.6074], ["O", 0.1288, 0.8608, 0.6194], ["Si", 0.8251, 0.805, 0.6539], ["O", 0.26, 0.2298, 0.9363], ["O", 0.7745, 0.6899, 0.8715], ["O", 0.1374, 0.8129, 0.8952], ["O", 0.7579, 0.3049, 0.7017], ["O", 0.7214, 0.8691, 0.8284], ["O", 0.4058, 0.6068, 0.9031], ["Si", 0.878, 0.4023, 0.4903], ["O", 0.1755, 0.6947, 0.671], ["O", 0.5088, 0.2254, 0.4694], ["Si", 0.1824, 0.9776, 0.7252], ["O", 0.221, 0.0087, 0.9241], ["Si", 0.0464, 0.1943, 0.5945], ["Si", 0.4069, 0.6404, 0.7907], ["O", 0.1348, 0.6317, 0.4458], ["O", 0.9877, 0.431, 0.9151], ["O", 0.9069, 0.9604, 0.7821], ["O", 0.7842, 0.0937, 0.9004], ["Si", 0.4623, 0.736, 0.9096], ["O", 0.3627, 0.1919, 0.7534], ["O", 0.8103, 0.0633, 0.5433], ["O", 0.4917, 0.3019, 0.802], ["O", 0.6943, 0.8638, 0.5455], ["Si", 0.2465, 0.9017, 0.8923], ["O", 0.5165, 0.9333, 0.7032], ["Si", 0.5117, 0.1248, 0.6006], ["Si", 0.0663, 0.4343, 0.7502], ["O", 0.5608, 0.4302, 0.6497], ["O", 0.9276, 0.4213, 0.7409], ["O", 0.8796, 0.4978, 0.8487], ["O", 0.6216, 0.1814, 0.7534], ["O", 0.0135, 0.8156, 0.9641], ["O", 0.6577, 0.6409, 0.5237], ["Si", 0.4103, 0.5047, 0.8694], ["O", 0.7498, 0.4063, 0.6036], ["O", 0.4095, 0.4275, 0.4442], ["Si", 0.4958, 0.2511, 0.7562], ["O", 0.2751, 0.4533, 0.9588], ["O", 0.1222, 0.3031, 0.7564], ["O", 0.3805, 0.58, 0.5417], ["Si", 0.2591, 0.2786, 0.772], ["O", 0.7099, 0.0738, 0.6928], ["Si", 0.3093, 0.2792, 0.6094], ["Si", 0.9483, 0.391, 0.8696], ["O", 0.7612, 0.631, 0.7961], ["O", 0.5071, 0.7452, 0.5741], ["O", 0.0223, 0.1578, 0.5479], ["Si", 0.879, 0.5953, 0.6404], ["Si", 0.7667, 0.1757, 0.8616], ["O", 0.8948, 0.902, 0.6298], ["Si", 0.3711, 0.7083, 0.5627], ["Si", 0.7691, 0.9668, 0.7977], ["Si", 0.2706, 0.8465, 0.8046], ["O", 0.1074, 0.1542, 0.8806], ["O", 0.3898, 0.9985, 0.492], ["O", 0.8671, 0.275, 0.8673], ["O", 0.8003, 0.5205, 0.4804], ["Si", 0.6854, 0.8003, 0.8692], ["O", 0.0375, 0.7005, 0.7424], ["O", 0.8881, 0.3474, 0.9909], ["O", 0.5175, 0.8048, 0.4978], ["O", 0.8869, 0.3928, 0.539], ["O", 0.5519, 0.7529, 0.8718], ["O", 0.8629, 0.1576, 0.7472], ["O", 0.9668, 0.0122, 0.4845], ["Si", 0.0108, 0.7988, 0.9162], ["O", 0.0631, 0.5814, 0.9785], ["O", 0.9441, 0.7136, 0.6703], ["O", 0.7766, 0.6904, 0.6295], ["O", 0.6958, 0.8844, 0.9078], ["O", 0.7628, 0.0925, 0.8215], ["O", 0.8225, 0.9706, 0.9671], ["O", 0.0302, 0.0761, 0.6218], ["Si", 0.9481, 0.0429, 0.5307], ["O", 0.6139, 0.611, 0.4431], ["Si", 0.6821, 0.0048, 0.5351], ["Si", 0.4506, 0.3872, 0.6765], ["O", 0.8337, 0.5619, 0.9591], ["Si", 0.9697, 0.0861, 0.7692], ["O", 0.938, 0.5334, 0.6022], ["O", 0.391, 0.1864, 0.5846], ["O", 0.0817, 0.5252, 0.7882], ["Si", 0.5916, 0.3539, 0.8322], ["O", 0.6387, 0.0307, 0.4902], ["O", 0.3481, 0.8477, 0.6535], ["O", 0.5386, 0.4273, 0.5724], ["O", 0.0859, 0.0726, 0.7406], ["O", 0.3132, 0.4088, 0.7618], ["O", 0.2905, 0.0222, 0.6964], ["O", 0.0581, 0.1528, 0.9604], ["O", 0.3655, 0.2896, 0.6549], ["O", 0.3426, 0.3921, 0.8879], ["O", 0.5387, 0.598, 0.7789], ["Si", 0.3377, 0.3486, 0.9349], ["Si", 0.2357, 0.7776, 0.6356], ["O", 0.9607, 0.7004, 0.8202], ["O", 0.3641, 0.8391, 0.9086], ["O", 0.645, 0.2509, 0.8599], ["Si", 0.9628, 0.5523, 0.9398], ["Si", 0.664, 0.5519, 0.4861], ["Si", 0.8459, 0.6289, 0.8353], ["Si", 0.3826, 0.8571, 0.4932], ["Si", 0.8086, 0.965, 0.9196], ["Si", 0.2875, 0.5094, 0.7276], ["O", 0.9222, 0.8993, 0.8989], ["O", 0.0661, 0.3547, 0.8455], ["O", 0.3154, 0.4111, 0.5912], ["O", 0.9962, 0.9336, 0.5591], ["Si", 0.4715, 0.3561, 0.48], ["O", 0.7098, 0.5143, 0.7315], ["O", 0.8124, 0.2885, 0.4719], ["Si", 0.4058, 0.9653, 0.6728], ["Si", 0.8113, 0.4319, 0.7128], ["O", 0.3595, 0.5598, 0.8277]]}, "structure_after_r2scan": {"lattice_angstrom": [[11.347, 0.0, 0.0], [0.0, 11.347, 0.0], [0.0, 0.0, 33.184]], "sites_fractional": [["Al", 0.0236, 0.0431, 0.4372], ["Ga", 0.2314, 0.2233, 0.4106], ["Al", 0.0484, 0.5161, 0.4327], ["Ga", 0.2219, 0.7413, 0.4197], ["Al", 0.4893, 0.0875, 0.471], ["Ga", 0.7584, 0.2638, 0.4208], ["Al", 0.4971, 0.5259, 0.4152], ["Ga", 0.7185, 0.7209, 0.4076], ["As", 0.1263, 0.3824, 0.381], ["As", 0.3952, 0.11, 0.3899], ["As", 0.1055, 0.8893, 0.3864], ["As", 0.3684, 0.6436, 0.3767], ["As", 0.6233, 0.3796, 0.3812], ["As", 0.8755, 0.1207, 0.3868], ["As", 0.611, 0.8885, 0.3895], ["As", 0.8869, 0.6138, 0.3866], ["Al", 0.9972, 0.2498, 0.3423], ["Ga", 0.2519, 0.9981, 0.3454], ["Al", 0.9982, 0.7536, 0.3429], ["Ga", 0.2537, 0.5021, 0.3396], ["Al", 0.4958, 0.2438, 0.3428], ["Ga", 0.7463, 0.994, 0.3435], ["Al", 0.5071, 0.7615, 0.3405], ["Ga", 0.7553, 0.5011, 0.3407], ["As", 0.1246, 0.125, 0.2992], ["As", 0.3754, 0.375, 0.2992], ["As", 0.1246, 0.625, 0.2992], ["As", 0.3754, 0.875, 0.2992], ["As", 0.6246, 0.125, 0.2992], ["As", 0.8754, 0.375, 0.2992], ["As", 0.6246, 0.625, 0.2992], ["As", 0.8754, 0.875, 0.2992], ["Al", 0.0, 0.0, 0.2565], ["Ga", 0.25, 0.25, 0.2565], ["Al", 0.0, 0.5, 0.2565], ["Ga", 0.25, 0.75, 0.2565], ["Al", 0.5, 0.0, 0.2565], ["Ga", 0.75, 0.25, 0.2565], ["Al", 0.5, 0.5, 0.2565], ["Ga", 0.75, 0.75, 0.2565], ["As", 0.1246, 0.375, 0.2137], ["As", 0.3754, 0.125, 0.2137], ["As", 0.1246, 0.875, 0.2137], ["As", 0.3754, 0.625, 0.2137], ["As", 0.6246, 0.375, 0.2137], ["As", 0.8754, 0.125, 0.2137], ["As", 0.6246, 0.875, 0.2137], ["As", 0.8754, 0.625, 0.2137], ["Al", 0.0, 0.25, 0.171], ["Ga", 0.25, 0.0, 0.171], ["Al", 0.0, 0.75, 0.171], ["Ga", 0.25, 0.5, 0.171], ["Al", 0.5, 0.25, 0.171], ["Ga", 0.75, 0.0, 0.171], ["Al", 0.5, 0.75, 0.171], ["Ga", 0.75, 0.5, 0.171], ["As", 0.1246, 0.125, 0.1282], ["As", 0.3754, 0.375, 0.1282], ["As", 0.1246, 0.625, 0.1282], ["As", 0.3754, 0.875, 0.1282], ["As", 0.6246, 0.125, 0.1282], ["As", 0.8754, 0.375, 0.1282], ["As", 0.6246, 0.625, 0.1282], ["As", 0.8754, 0.875, 0.1282], ["Al", 0.9965, 0.0004, 0.0864], ["Ga", 0.2491, 0.2524, 0.0862], ["Al", 0.0008, 0.4976, 0.0869], ["Ga", 0.2567, 0.7441, 0.0874], ["Al", 0.5002, 0.9995, 0.0853], ["Ga", 0.7491, 0.2542, 0.0849], ["Al", 0.4987, 0.4999, 0.0826], ["Ga", 0.7478, 0.7516, 0.0867], ["As", 0.111, 0.36, 0.0442], ["As", 0.3878, 0.1422, 0.0406], ["As", 0.1173, 0.8569, 0.0452], ["As", 0.3587, 0.617, 0.0377], ["As", 0.6278, 0.3799, 0.0387], ["As", 0.8737, 0.1239, 0.0454], ["As", 0.6241, 0.8745, 0.0418], ["As", 0.8759, 0.6261, 0.047], ["Al", 0.9838, 0.2418, 0.9964], ["Ga", 0.252, 0.9977, 0.0224], ["Al", 0.0091, 0.7164, 0.9993], ["Ga", 0.1972, 0.4977, 0.9988], ["Al", 0.5328, 0.2472, 0.9891], ["Ga", 0.7255, 0.0336, 0.0032], ["Al", 0.4999, 0.7439, 0.0037], ["Ga", 0.7967, 0.4701, 0.0019], ["O", 0.7236, 0.8513, 0.6874], ["O", 0.2597, 0.933, 0.8445], ["O", 0.2326, 0.9298, 0.7648], ["Si", 0.5808, 0.7744, 0.5333], ["O", 0.3738, 0.3686, 0.5172], ["Si", 0.8714, 0.4091, 0.5862], ["O", 0.6718, 0.9485, 0.7579], ["O", 0.133, 0.1435, 0.4413], ["O", 0.5133, 0.7416, 0.9534], ["Si", 0.6539, 0.5446, 0.7747], ["Si", 0.6002, 0.3805, 0.6088], ["O", 0.854, 0.4961, 0.6732], ["O", 0.4602, 0.3285, 0.9535], ["Si", 0.0599, 0.7493, 0.6986], ["O", 0.5714, 0.0618, 0.5662], ["Si", 0.6456, 0.9547, 0.7102], ["O", 0.1604, 0.7497, 0.8066], ["O", 0.5869, 0.239, 0.6142], ["O", 0.3002, 0.817, 0.5338], ["O", 0.3055, 0.831, 0.4533], ["O", 0.9971, 0.431, 0.4712], ["O", 0.6163, 0.1273, 0.9809], ["O", 0.3529, 0.5034, 0.688], ["O", 0.6692, 0.4166, 0.7964], ["O", 0.2749, 0.6989, 0.6011], ["O", 0.0056, 0.1425, 0.8104], ["O", 0.0868, 0.8879, 0.7014], ["O", 0.5387, 0.4684, 0.857], ["O", 0.9419, 0.3014, 0.6068], ["Si", 0.1571, 0.1412, 0.925], ["Si", 0.0528, 0.673, 0.79], ["O", 0.3036, 0.6334, 0.7506], ["O", 0.9678, 0.661, 0.905], ["Si", 0.3919, 0.4547, 0.555], ["O", 0.4922, 0.3428, 0.7174], ["Si", 0.0949, 0.221, 0.8375], ["Si", 0.0027, 0.9439, 0.6061], ["O", 0.58, 0.4429, 0.4915], ["O", 0.2247, 0.2298, 0.8166], ["O", 0.3857, 0.7841, 0.7999], ["O", 0.1324, 0.497, 0.7151], ["O", 0.4541, 0.0521, 0.6376], ["Si", 0.727, 0.1849, 0.7246], ["O", 0.1627, 0.2412, 0.6069], ["O", 0.115, 0.8639, 0.6187], ["Si", 0.814, 0.8059, 0.6545], ["O", 0.2749, 0.2177, 0.93], ["O", 0.7575, 0.689, 0.8706], ["O", 0.1255, 0.8118, 0.8912], ["O", 0.7466, 0.3095, 0.7022], ["O", 0.7093, 0.8719, 0.8286], ["O", 0.4004, 0.6059, 0.9031], ["Si", 0.8704, 0.4095, 0.4899], ["O", 0.1646, 0.6983, 0.6707], ["O", 0.4983, 0.2365, 0.4679], ["Si", 0.1708, 0.9832, 0.7251], ["O", 0.2057, 0.0059, 0.9227], ["Si", 0.0331, 0.1973, 0.5942], ["Si", 0.3935, 0.6446, 0.789], ["O", 0.1348, 0.6309, 0.4435], ["O", 0.9766, 0.4334, 0.911], ["O", 0.8926, 0.9615, 0.7806], ["O", 0.7708, 0.0925, 0.8974], ["Si", 0.4517, 0.7369, 0.9098], ["O", 0.3482, 0.197, 0.7521], ["O", 0.7992, 0.07, 0.5409], ["O", 0.4767, 0.3063, 0.8012], ["O", 0.679, 0.8736, 0.5424], ["Si", 0.2354, 0.8997, 0.8919], ["O", 0.5053, 0.9393, 0.7016], ["Si", 0.4995, 0.1332, 0.5999], ["Si", 0.0532, 0.4384, 0.7515], ["O", 0.5463, 0.439, 0.6495], ["O", 0.9141, 0.4262, 0.743], ["O", 0.8631, 0.4978, 0.8452], ["O", 0.6067, 0.1845, 0.7524], ["O", 0.0079, 0.8155, 0.9612], ["O", 0.6451, 0.6524, 0.5212], ["Si", 0.4048, 0.5088, 0.8678], ["O", 0.7371, 0.414, 0.6029], ["O", 0.403, 0.4373, 0.4424], ["Si", 0.4816, 0.2551, 0.7555], ["O", 0.2528, 0.4415, 0.9531], ["O", 0.1092, 0.3066, 0.7566], ["O", 0.3675, 0.5881, 0.541], ["Si", 0.2461, 0.2827, 0.772], ["O", 0.7, 0.078, 0.6931], ["Si", 0.2957, 0.2851, 0.6086], ["Si", 0.9341, 0.3926, 0.8665], ["O", 0.7431, 0.6349, 0.7953], ["O", 0.4938, 0.7549, 0.5722], ["O", 0.012, 0.1609, 0.5475], ["Si", 0.8701, 0.5962, 0.6412], ["Si", 0.7529, 0.1776, 0.8597], ["O", 0.8812, 0.9011, 0.6288], ["Si", 0.3576, 0.7165, 0.562], ["Si", 0.7558, 0.9681, 0.7973], ["Si", 0.2598, 0.8518, 0.8043], ["O", 0.0964, 0.1641, 0.8816], ["O", 0.3795, 0.0117, 0.4947], ["O", 0.854, 0.2759, 0.8644], ["O", 0.7931, 0.5284, 0.4804], ["Si", 0.6727, 0.8028, 0.8694], ["O", 0.0259, 0.7047, 0.7424], ["O", 0.8853, 0.3485, 0.9852], ["O", 0.499, 0.8118, 0.4957], ["O", 0.8771, 0.3989, 0.5387], ["O", 0.537, 0.7609, 0.8713], ["O", 0.8515, 0.1626, 0.7476], ["O", 0.9593, 0.016, 0.4835], ["Si", 0.0001, 0.7988, 0.9134], ["O", 0.0554, 0.5805, 0.9741], ["O", 0.9347, 0.7169, 0.6705], ["O", 0.7653, 0.6894, 0.6312], ["O", 0.6874, 0.8841, 0.9084], ["O", 0.7486, 0.0963, 0.8192], ["O", 0.8225, 0.9771, 0.9647], ["O", 0.0152, 0.0787, 0.6212], ["Si", 0.9377, 0.0469, 0.5296], ["O", 0.6113, 0.615, 0.4408], ["Si", 0.6693, 0.0152, 0.5332], ["Si", 0.4367, 0.3935, 0.6763], ["O", 0.8245, 0.5635, 0.9567], ["Si", 0.9571, 0.0873, 0.7691], ["O", 0.928, 0.5373, 0.6022], ["O", 0.3792, 0.1947, 0.5834], ["O", 0.073, 0.5313, 0.7885], ["Si", 0.5807, 0.3585, 0.8297], ["O", 0.6256, 0.0419, 0.4883], ["O", 0.3351, 0.8547, 0.6527], ["O", 0.5248, 0.4352, 0.5722], ["O", 0.0708, 0.0765, 0.739], ["O", 0.2993, 0.413, 0.7614], ["O", 0.2783, 0.0278, 0.6959], ["O", 0.07, 0.1624, 0.9625], ["O", 0.353, 0.2964, 0.6538], ["O", 0.3423, 0.3914, 0.8845], ["O", 0.5227, 0.5999, 0.7748], ["Si", 0.3349, 0.3465, 0.9315], ["Si", 0.223, 0.7828, 0.6354], ["O", 0.9438, 0.7037, 0.8189], ["O", 0.3486, 0.8342, 0.9105], ["O", 0.6325, 0.255, 0.8575], ["Si", 0.9527, 0.5526, 0.9368], ["Si", 0.6566, 0.56, 0.4848], ["Si", 0.8297, 0.6308, 0.8341], ["Si", 0.3659, 0.8707, 0.4934], ["Si", 0.8009, 0.9666, 0.9179], ["Si", 0.2712, 0.5131, 0.7273], ["O", 0.9117, 0.8995, 0.8957], ["O", 0.0495, 0.3557, 0.8411], ["O", 0.2996, 0.4163, 0.5896], ["O", 0.9821, 0.937, 0.5584], ["Si", 0.462, 0.367, 0.479], ["O", 0.6999, 0.5238, 0.729], ["O", 0.8045, 0.2963, 0.4713], ["Si", 0.3933, 0.9719, 0.6721], ["Si", 0.8015, 0.4362, 0.7133], ["O", 0.35, 0.5662, 0.8271]]}, "definitions": "The barrier for holes is the channel's valence edge less the insulator's, and that for electrons is the insulator's conduction edge less the channel's. By our own rule, the glass's valence edge passes over one filled level for every 20 anions, which in oxides usually puts it 0.2 to 0.7 eV under the highest, and with nitrogen can put it further. Its conduction edge passes over up to as many empty levels that are spread over fewer than ten atoms.", "run_times": ["r²SCAN and HSE06 on the channel's crystal in our DFT code (8 atoms): 41 s on 16 vCPUs (AMD EPYC).", "melt, quench and vibrations of the glass with PET-MAD, 6 runs (117 atoms): 2,438 to 2,602 s each on 4 vCPUs (AMD EPYC).", "r²SCAN relaxation of the glass in our DFT code, 6 runs (117 atoms): 114 to 294 s each on 16 vCPUs (AMD EPYC, Intel Xeon).", "levels of the glass in our DFT code, once with HSE06 and twice with dielectric-dependent PBE0, 6 runs (117 atoms): 205 to 374 s each on 16 vCPUs (AMD EPYC, Intel Xeon).", "melt and quench of the insulator on the channel with PET-MAD, 10 runs (247 atoms): 1,276 to 3,671 s each on 16 vCPUs (AMD EPYC).", "r²SCAN relaxation of the stack in our DFT code, 10 runs (247 atoms): 168 to 599 s each on 16 vCPUs (AMD EPYC, Intel Xeon)."]}